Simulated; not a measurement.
{"formula": "KPdNp2S4", "space_group": "Cmcm", "property": "magnetic ground state among collinear orders", "method": {"name": "r²SCAN", "program": "dft", "known_error": "On compounds of Ce, Yb and the actinides in our tests, it told rightly whether a magnet has a net moment or is an antiferromagnet in 29 of 41, and gave moments to 30 of 43 that have no magnetic order."}, "notes": ["The moments are spins alone, and a site's is that within a sphere whose radius is about 0.4 of its atom's shortest bond.", "A label such as S1 counts that element's sites, in the structure's order.", "The values with spin–orbit coupling rest on a further run, with no atom moved and the spins started along c. All the others leave it out. A small change in an actinide's spin doesn't show that the coupling matters little.", "The polarisation is averaged over about 0.1 eV.", "A partly filled 5f shell has several states in r²SCAN, and a calculation can end in one that is up to 0.1 eV per atom above the lowest, with another gap and another ranking of the magnetic orders. In our tests, r²SCAN's volumes for metals with moments on uranium, plutonium or americium ran from 6% too small to 15% too large.", "The moments on neptunium are the spins alone, without the orbital moment, which opposes the spin and is usually as large or larger. The real moments on neptunium, and their order, may be quite different, and in many such metals they vanish.", "r²SCAN can give a metal moments that are too large, or that the real one lacks, and can choose the wrong order."], "caution": "Some of these results are doubtful; see the notes after them.", "structure": {"cell": {"a": 4.08, "b": 13.62, "c": 13.847}, "sites": [["K", "4c", 0, 0.1105, 0.25], ["Pd", "4c", 0, 0.8386, 0.25], ["Np", "8f", 0, 0.366, 0.0664], ["S", "4a", 0, 0, 0], ["S", "4c", 0, 0.4357, 0.25], ["S", "8f", 0, 0.2652, 0.6059]], "relaxed_in": "r²SCAN", "starting_structure": "a calculated one from the Alexandria database"}, "values": {"magnetic_order": "ferromagnetic", "kind_of_order_is_decided_in_this_method": true, "net_moment_μB_per_formula_unit": 7.01, "magnetisation_T": 0.42, "site_moments_μB": {"Pd": -0.18, "Np": 3.39, "S1": -0.05, "S2": -0.11, "S3": -0.07}, "spin_polarisation_at_fermi_level_percent": 71, "with_spin_orbit": {"sizes_of_spin_moments_μB": {"Pd": 0.15, "Np": 3.23}, "net_spin_moment_μB_per_formula_unit": 6.76}, "without_it_on_the_same_k_points": {"sizes_of_spin_moments_μB": {"Pd": 0.17, "Np": 3.39}, "net_spin_moment_μB_per_formula_unit": 7.02}, "list_of_orders": [{"order": "parallel spins", "energy_meV_per_magnetic_atom": 0}, {"order": "spins opposed in 2/3 of the Np–Np pairs at 4.08 Å, none at 5.09 Å and all at 5.77 Å", "energy_meV_per_magnetic_atom": 6.1}, {"order": "spins opposed in 1/3 of the Np–Np pairs at 4.08 Å, none at 5.09 Å and all at 5.77 Å", "energy_meV_per_magnetic_atom": 7.3}, {"order": "spins opposed in all of the Np–Np pairs at 4.08 Å, none at 5.09 Å and none at 5.77 Å", "energy_meV_per_magnetic_atom": 8.4}]}, "ground_state": {"method": "r²SCAN", "program": "dft", "energy_above_hull_meV_per_atom": 15}, "notes_on_the_results": {"notes": ["By their coarse meshes of k-points, the list's energies can be several meV off.", "The pairs that S bridges at over 140° are Np–S–Pd at 5.19 Å (175°), all opposed; and Np–S–Np at 5.77 Å (180°), all parallel.", "This is the lowest state found from 13 collinear starts. The list's distances and energies, per Np, are from rougher runs with fewer k-points, on the structure relaxed from parallel spins. With the two compared states relaxed and with the full k-points, the best other state lies 19.5 meV per Np higher. The list leaves out further states, from +28 up.", "The minority spin has a gap of 0.93 eV, with the Fermi level within 0.05 eV of its lower edge. DFT can miss strong correlation in the 5f bands of neptunium, so the real states at the Fermi level may be quite different."]}}